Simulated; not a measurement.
{"material": "amorphous SiO₂/largely crystalline HfO₂ with an oxide layer of 75% Pr and 25% Zr", "family": "dipole layers between amorphous silica and largely crystalline hafnia", "design": {"dopant": "Zr", "codopant": "Pr", "share": 75}, "added_cations_1e14_per_cm2": {"Pr": 5.44, "Zr": 1.81}, "method": "Learned potentials made this structure. NEP89 quenched the two films, and PET-MAD relaxed them, and then, with every mass set to 25 u, melted the middle of the stack at 5000 K, held it at 3200 K for 4.5 ps, cooled it to 1400 K in 9 ps and then to 100 K, and relaxed it. r²SCAN in our DFT code at 500 eV (PAW, Γ point, dipole correction) then relaxed it for up to 12 steps, towards 0.12 eV/Å. Atoms tagged 0 stayed where the potentials put them, and those tagged 2 moved as one body. The undoped stacks' and crystalline oxides' values were calculated beforehand in our DFT code, with the same PAW files. A threshold shift is the vacuum step of a blank, which is the same stack with a layer of HfO₂, less this stack's. The learned potential is poor for open 4f shells, so it melted La in place of Pr, and only the DFT relaxation tells the two apart. There Pr is trivalent, with its 4f electrons held in the core, so their levels are left out of the gap.", "check_against_measurements": "This method missed its check: for six elements, differences between mean shifts were 0.32 V off, where 0.25 was allowed and predicting no change gives 0.44. That supports a large change's direction, and not its size. The other quantities are unchecked. No measured shift was compared for Pr. No measured shift was compared for Zr.", "limits": "There is no silicon channel, gate metal or fixed charge, and the layer was put at the interface by hand. The potentials have no explicit long-range electrostatics. PET-MAD's energies favour large dipoles more than r²SCAN's do, so it probably exaggerates differences between layers. The slab's free faces can set its gap. The melt's height is fixed by an assumed volume for each oxide, which the added thickness mostly repeats.", "note": "This is one small glass. Its step scatters from glass to glass by 0.6 to 1.2 V, depending on the layer, so only the mean of many is a prediction. A state's shares are as our DFT code divides it among the atoms, and another division would give other shares.", "caution": "Some of these results are doubtful; see the notes after them.", "zero_of_the_shifts": "The blank only adds HfO₂ to HfO₂, which should shift nothing, yet its vacuum step lies 0.26 ± 0.05 V from that of the stack with no layer, for an unknown cause. So the zero of these shifts is unsure by about that much, and those from the blank were mostly more negative than the measured ones.", "threshold_shift_of_all_cells_V": {"mean": -0.411, "standard_error": 0.062, "cells": 128, "mean_from_the_stack_with_no_layer": -0.146}, "r2SCAN": {"vacuum_step_hafnia_less_silica_eV": -1.248, "slab_gap_eV": 3.997, "highest_filled_state_shares": {"O": 0.95, "Si": 0.0, "Hf": 0.05, "Pr": 0.0, "Zr": 0.0}, "lowest_empty_state_shares": {"O": 0.47, "Si": 0.01, "Hf": 0.41, "Pr": 0.07, "Zr": 0.04}, "threshold_shift_V": 0.019, "largest_force_left_eV_per_angstrom": 0.183, "dopants": {"Pr": {"effective_coordination_number": 6.0, "oxygen_bond_angstrom": 2.426, "share_of_its_oxygens_on_Si": 0.38, "share_of_its_oxygens_on_Hf": 0.59}, "Zr": {"effective_coordination_number": 4.41, "oxygen_bond_angstrom": 2.012, "share_of_its_oxygens_on_Si": 0.38, "share_of_its_oxygens_on_Hf": 0.38}}, "Si_O_Si_bridges": 42, "oxygens_on_one_Si": 12, "O_O_bonds": 0}, "structure_from_the_learned_potentials": {"cell_angstrom": [10.5, 10.5, 29.0], "elements": "O Si O O Si Si O O O O O Si O Si O Si O O Si O O O O Si Si O Si O Si O Si O O O Si Si O O Si O O O Si O Si O Si Si Si O O O Si Si O O O Si O O O O O O O Si O O O O O O O O O Hf Hf O O O O O O O O Hf O O O O O O O Hf O O O O O O Hf Hf O O O O Hf O Hf Hf O O O Hf Hf O O O O Hf O O O Hf O Hf O O O Hf Hf Hf O Hf O Hf O Hf Hf Hf Hf O O Hf Pr Pr O O O Pr Pr O O Pr O O O Pr O O Zr O Zr O O", "tags": "100000110010011000101101101111001010101110010001001100001110001000001010212211122222122112221212211112211111122111121221112122222222221111221111111111111111111111111", "positions_angstrom": [[8.326, 9.583, 9.434], [5.124, 1.172, 6.041], [5.323, 3.706, 8.379], [8.865, 1.651, 5.744], [7.66, 2.62, 6.263], [10.136, 1.412, 6.714], [10.332, 1.612, 10.458], [3.82, 0.449, 10.18], [8.237, 4.099, 6.011], [4.528, 6.225, 8.385], [0.206, 8.212, 12.143], [8.641, 9.618, 7.871], [7.549, 8.554, 5.02], [7.622, 8.621, 14.964], [1.292, 0.02, 12.89], [0.167, 6.698, 8.405], [8.772, 8.165, 7.169], [3.753, 8.69, 8.846], [2.9, 9.997, 9.271], [9.89, 0.076, 7.593], [2.233, 2.784, 11.599], [6.233, 9.146, 14.348], [0.75, 8.021, 7.609], [9.556, 7.393, 11.325], [1.543, 9.16, 11.952], [2.434, 0.303, 7.905], [7.176, 8.874, 10.329], [8.113, 8.134, 11.42], [2.075, 4.19, 10.795], [3.303, 4.382, 9.769], [5.025, 7.752, 8.43], [9.002, 6.321, 5.201], [5.987, 1.818, 10.12], [10.246, 2.674, 7.743], [9.07, 2.288, 11.363], [6.013, 2.256, 8.576], [9.811, 2.924, 12.701], [3.163, 4.462, 6.982], [10.183, 2.907, 9.378], [10.343, 0.383, 17.834], [6.139, 9.857, 11.044], [3.552, 1.296, 5.661], [1.809, 5.321, 6.68], [2.717, 8.453, 12.814], [9.44, 5.14, 6.229], [1.423, 5.681, 8.233], [2.34, 0.419, 6.295], [8.7, 5.759, 13.604], [8.935, 7.883, 5.561], [7.305, 10.165, 7.147], [1.758, 9.492, 10.364], [7.971, 1.291, 11.877], [4.047, 4.688, 8.374], [1.264, 8.144, 6.06], [5.156, 1.198, 7.679], [0.493, 4.634, 5.959], [6.273, 7.851, 9.465], [5.19, 0.69, 10.991], [8.746, 3.329, 10.116], [9.471, 5.82, 7.707], [0.996, 1.225, 5.889], [10.416, 8.448, 5.156], [9.214, 6.018, 12.107], [2.024, 6.709, 5.813], [6.22, 2.295, 5.551], [6.49, 9.203, 6.098], [7.465, 2.416, 7.867], [5.609, 8.139, 6.954], [10.146, 7.111, 9.86], [2.268, 9.375, 5.773], [0.745, 3.994, 9.867], [5.518, 10.246, 5.364], [4.489, 4.947, 23.93], [2.985, 4.266, 19.531], [6.974, 10.196, 22.163], [8.449, 3.196, 23.55], [10.065, 6.708, 19.945], [8.871, 7.824, 18.771], [0.88, 6.706, 18.391], [1.724, 3.193, 22.164], [4.491, 8.445, 23.927], [6.971, 3.197, 22.167], [9.696, 3.205, 21.962], [4.492, 1.446, 23.928], [2.835, 9.207, 18.779], [5.859, 4.947, 22.457], [4.449, 10.198, 21.97], [8.448, 4.602, 16.754], [7.935, 10.212, 19.161], [1.724, 6.693, 22.166], [2.049, 1.441, 23.978], [9.744, 1.448, 23.916], [0.497, 3.345, 18.198], [0.61, 4.944, 22.449], [7.813, 2.027, 15.672], [7.303, 8.447, 23.978], [2.048, 4.941, 23.979], [0.236, 1.453, 20.178], [5.728, 8.593, 20.291], [3.206, 1.4, 19.236], [1.672, 1.632, 18.027], [0.613, 8.442, 22.447], [4.445, 6.698, 21.972], [8.698, 5.216, 19.593], [5.498, 9.83, 18.049], [1.441, 5.824, 16.134], [9.023, 3.465, 15.2], [8.081, 2.788, 18.976], [0.022, 0.013, 15.895], [0.614, 1.442, 22.446], [7.304, 1.445, 23.977], [7.396, 8.236, 16.518], [10.487, 1.901, 15.023], [9.781, 10.172, 19.765], [4.509, 3.145, 19.836], [2.049, 8.444, 23.978], [1.982, 0.463, 16.358], [6.973, 6.696, 22.168], [1.726, 10.194, 22.161], [2.012, 4.958, 17.999], [3.475, 8.204, 15.683], [5.553, 1.338, 20.221], [9.742, 4.948, 23.923], [9.777, 3.37, 19.825], [9.744, 8.445, 23.918], [8.45, 6.694, 23.551], [4.444, 3.202, 21.972], [9.696, 6.697, 21.962], [7.302, 4.946, 23.98], [3.194, 3.192, 23.556], [8.45, 10.195, 23.548], [5.861, 1.446, 22.456], [9.7, 10.197, 21.962], [3.196, 10.192, 23.554], [0.343, 8.576, 20.354], [7.034, 4.641, 18.617], [2.681, 3.164, 17.031], [6.9, 8.431, 18.67], [3.196, 6.692, 23.556], [5.862, 8.447, 22.456], [4.368, 10.114, 19.752], [5.888, 4.598, 20.26], [0.535, 4.938, 20.366], [2.292, 8.003, 17.333], [6.95, 0.906, 13.787], [6.741, 1.319, 17.697], [8.787, 9.765, 14.881], [8.118, 7.149, 14.332], [5.504, 3.354, 17.931], [5.186, 6.669, 16.088], [3.626, 10.233, 14.4], [5.081, 1.42, 15.481], [10.029, 5.384, 14.492], [2.013, 6.305, 13.93], [3.492, 6.397, 17.686], [4.901, 0.964, 12.554], [4.17, 4.955, 14.909], [9.655, 6.674, 16.595], [1.948, 5.334, 11.924], [0.618, 8.577, 16.142], [1.135, 2.014, 12.999], [7.761, 4.48, 13.905], [3.93, 3.056, 15.506], [2.709, 2.202, 14.247], [6.398, 6.482, 18.106]]}, "structure_after_r2SCAN": {"cell_angstrom": [10.5, 10.5, 29.0], "elements": "O Si O O Si Si O O O O O Si O Si O Si O O Si O O O O Si Si O Si O Si O Si O O O Si Si O O Si O O O Si O Si O Si Si Si O O O Si Si O O O Si O O O O O O O Si O O O O O O O O O Hf Hf O O O O O O O O Hf O O O O O O O Hf O O O O O O Hf Hf O O O O Hf O Hf Hf O O O Hf Hf O O O O Hf O O O Hf O Hf O O O Hf Hf Hf O Hf O Hf O Hf Hf Hf Hf O O Hf Pr Pr O O O Pr Pr O O Pr O O O Pr O O Zr O Zr O O", "tags": "100000110010011000101101101111001010101110010001001100001110001000001010212211122222122112221212211112211111122111121221112122222222221111221111111111111111111111111", "positions_angstrom": [[8.329, 9.578, 9.429], [5.124, 1.172, 6.041], [5.323, 3.706, 8.379], [8.865, 1.651, 5.744], [7.66, 2.62, 6.263], [10.136, 1.412, 6.714], [10.509, 1.523, 10.372], [3.783, 0.425, 10.188], [8.237, 4.099, 6.011], [4.528, 6.225, 8.385], [0.246, 7.972, 12.143], [8.641, 9.618, 7.871], [7.549, 8.554, 5.02], [7.677, 8.253, 14.648], [1.292, -0.257, 12.926], [0.167, 6.698, 8.405], [8.772, 8.165, 7.169], [3.753, 8.69, 8.846], [2.867, 9.972, 9.264], [9.89, 0.076, 7.593], [2.344, 2.804, 11.644], [6.234, 8.796, 14.178], [0.75, 8.021, 7.609], [9.522, 7.3, 11.283], [1.562, 8.962, 11.882], [2.434, 0.303, 7.905], [7.197, 8.851, 10.319], [8.135, 8.145, 11.437], [2.114, 4.159, 10.782], [3.349, 4.36, 9.772], [5.025, 7.752, 8.43], [9.002, 6.321, 5.201], [5.997, 1.79, 10.11], [10.246, 2.674, 7.743], [9.279, 2.134, 11.357], [6.013, 2.256, 8.576], [10.054, 2.719, 12.704], [3.163, 4.462, 6.982], [10.266, 2.846, 9.372], [10.486, -0.298, 17.353], [6.151, 9.836, 11.022], [3.552, 1.296, 5.661], [1.809, 5.321, 6.68], [2.814, 8.267, 12.593], [9.44, 5.14, 6.229], [1.423, 5.681, 8.233], [2.34, 0.419, 6.295], [8.645, 5.44, 13.302], [8.935, 7.883, 5.561], [7.305, 10.165, 7.147], [1.708, 9.434, 10.321], [8.219, 1.078, 11.791], [4.047, 4.688, 8.374], [1.264, 8.144, 6.06], [5.156, 1.198, 7.679], [0.493, 4.634, 5.959], [6.283, 7.838, 9.458], [5.18, 0.662, 10.949], [8.868, 3.224, 10.183], [9.471, 5.82, 7.707], [0.996, 1.225, 5.889], [10.416, 8.448, 5.156], [9.061, 5.85, 11.806], [2.024, 6.709, 5.813], [6.22, 2.295, 5.551], [6.49, 9.203, 6.098], [7.465, 2.416, 7.867], [5.609, 8.139, 6.954], [10.109, 7.183, 9.806], [2.268, 9.375, 5.773], [0.835, 3.928, 9.81], [5.518, 10.246, 5.364], [4.72, 4.44, 23.461], [3.263, 3.964, 19.114], [7.204, 9.688, 21.694], [8.679, 2.689, 23.081], [10.293, 6.229, 19.507], [9.051, 7.491, 18.529], [0.963, 6.304, 17.85], [1.954, 2.685, 21.695], [4.722, 7.937, 23.458], [7.201, 2.69, 21.698], [9.926, 2.697, 21.493], [4.722, 0.938, 23.458], [2.896, 8.945, 18.393], [6.089, 4.44, 21.988], [4.679, 9.691, 21.501], [8.57, 4.182, 16.347], [8.059, 9.792, 18.792], [1.954, 6.185, 21.697], [2.28, 0.933, 23.508], [9.974, 0.941, 23.447], [0.658, 2.736, 17.788], [0.84, 4.436, 21.98], [8.076, 1.618, 15.306], [7.534, 7.94, 23.509], [2.279, 4.433, 23.51], [0.421, 0.898, 19.678], [5.862, 8.103, 19.872], [3.338, 0.982, 18.994], [1.831, 1.02, 17.713], [0.844, 7.935, 21.978], [4.675, 6.191, 21.503], [8.941, 4.776, 19.024], [5.614, 9.34, 17.64], [1.395, 4.856, 15.738], [9.262, 3.067, 14.833], [8.248, 2.343, 18.53], [0.216, -0.505, 15.375], [0.844, 0.935, 21.977], [7.534, 0.938, 23.508], [7.69, 7.982, 16.237], [10.748, 1.499, 14.863], [9.926, 9.585, 19.288], [4.655, 2.707, 19.372], [2.28, 7.937, 23.509], [2.166, -0.235, 16.017], [7.203, 6.188, 21.699], [1.956, 9.686, 21.692], [2.076, 4.466, 17.62], [3.503, 7.762, 15.293], [5.77, 0.864, 19.719], [9.972, 4.441, 23.454], [9.948, 2.859, 19.356], [9.974, 7.937, 23.449], [8.68, 6.187, 23.082], [4.674, 2.694, 21.503], [9.927, 6.19, 21.493], [7.532, 4.438, 23.511], [3.425, 2.684, 23.087], [8.68, 9.687, 23.079], [6.091, 0.938, 21.987], [9.93, 9.689, 21.493], [3.426, 9.685, 23.084], [0.622, 8.062, 19.915], [7.215, 4.178, 18.146], [2.912, 2.566, 16.852], [7.056, 8.011, 18.298], [3.426, 6.185, 23.087], [6.092, 7.939, 21.986], [4.539, 9.695, 19.348], [6.123, 4.104, 19.814], [0.769, 4.44, 19.841], [2.364, 7.705, 16.97], [7.049, 0.504, 13.556], [6.936, 0.832, 17.313], [8.874, 9.338, 14.395], [7.868, 6.707, 14.076], [5.661, 2.897, 17.448], [5.272, 6.331, 15.731], [3.813, 9.875, 14.23], [5.365, 0.936, 15.343], [10.029, 5.322, 14.134], [1.848, 6.218, 13.825], [3.464, 6.041, 17.239], [4.958, 0.902, 12.513], [4.55, 4.474, 14.776], [9.62, 6.258, 16.301], [1.902, 5.374, 11.786], [0.742, 7.964, 15.553], [1.415, 1.774, 13.005], [7.899, 4.051, 13.564], [4.285, 2.642, 15.437], [2.982, 1.762, 14.188], [6.652, 6.05, 17.632]]}, "notes_on_the_results": {"known_limit": "Where our DFT code holds a lanthanide's 4f shell in the core, it uses pslibrary's PAW files with an added f projector. That projector was set by agreement with VASP, so a repeat in VASP isn't wholly independent. "}, "run_times": ["melt and quench of 2 cells with the learned potential PET-MAD, 64 runs (165 atoms): 2,134 to 5,197 s each on 4 vCPUs (AMD EPYC, Intel Xeon).", "r²SCAN relaxation in our DFT code, 128 runs (165 atoms): 143 to 984 s each on 16 vCPUs (AMD EPYC, Intel Xeon).", "HSE06 single point in our DFT code, 4 runs (165 atoms): 661 to 1,002 s each on 16 vCPUs (AMD EPYC, Intel Xeon)."]}